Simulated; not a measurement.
{"formula": "Cs2CoBr4Cl2", "space_group": "Immm", "property": "plasma frequency and Fermi velocity", "method": {"name": "r²SCAN+U+rVV10 (U = 2.3 eV on Co)", "program": "The DFT code and BoltzTraP2 26.3.1", "known_error": "In our tests on 28 metals, its plasma frequencies missed the measured ones by 13% in the median and were mostly too high, most of all in the magnets Fe and FeSn, at 1.7 and 2.6 times the measured."}, "notes": ["BoltzTraP2 interpolated the bands from 518 irreducible k-points. The sums over the Fermi surface are at 300 K, without spin–orbit coupling. The plasma frequency is Drude's, unscreened. All electrons are taken to have one mean free path λ, which isn't calculated. Correlations that make electrons heavier are left out.", "These figures depend on the U, and this method can leave a real Mott insulator metallic.", "These are the figures of the magnetic order that is given, and can change much with that order.", "The remaining notes are on the crystal's structure and ground state.", "r²SCAN+U+rVV10 can choose the wrong magnetic order, or give one to a crystal that really has none.", "With a U, an order of the d orbitals can distort a crystal far more than it really does."], "caution": "The crystal's structure or ground state is in some doubt; see the notes after the results.", "structure": {"cell": {"a": 7.058, "b": 7.092, "c": 10.935}, "sites": [["Cs", "4i", 0, 0, 0.2493], ["Co", "2b", 0, 0.5, 0.5], ["Br", "8n", 0.2512, 0.2507, 0], ["Cl", "4j", 0.5, 0, 0.2087]], "relaxed_in": "r²SCAN+U+rVV10 (U = 2.3 eV on Co)", "starting_structure": "a calculated one from the Alexandria database"}, "values": {"plasma_frequency_eV": 1.67, "rms_fermi_velocity_1e5_m_per_s": 3.3, "resistivity_times_mean_free_path_1e-16_ohm_m2": 63.8, "lowest_plasma_frequency_eV": 0.44, "highest_plasma_frequency_eV": 2.05, "resistivity_times_mean_free_path_along_best_axis_1e-16_ohm_m2": 43.0, "resistivity_times_mean_free_path_along_worst_axis_1e-16_ohm_m2": 670, "spin_polarisation_of_current_percent": 74}, "ground_state": {"method": "r²SCAN+U+rVV10", "program": "dft", "energy_above_hull_meV_per_atom": 126, "magnetic_order": "ferromagnetic"}, "notes_on_the_results": {"notes": ["The plasma frequency is 2.05 eV along a, 2.00 along b and 0.44 along c, with a root mean square of 1.67.", "The resistivity times λ is 43.0 × 10⁻¹⁶ Ω m² along a, 44.8 along b and 670 along c, with a harmonic mean of 63.8.", "The mean plasma frequency is 1.56 eV for the majority spin and 0.61 eV for the minority spin, which add in squares. In these sums the two spins have 0.21 and 0.09 states per eV and atom, with root-mean-square velocities of 3.66 and 2.21 × 10⁵ m/s. With one relaxation time, the current's spin polarisation is 74%, in favour of the majority spin.", "The remaining notes are on the crystal's structure and ground state.", "The crystal's structure is within 0.1 Å of space group I4/mmm.", "The crystal's relaxation began in space group I4/mmm with 9 atoms in the primitive cell, and didn't keep that symmetry.", "The crystal comes out as a metal with its U, which suits insulators: a U favours moments, and an order of charges or orbitals that would open a gap can be missed."]}, "run_times": {"this_property": ["r²SCAN+U+rVV10 single point with band energies, 5 runs (9 atoms, 384 k-points, spin-polarised): from 40 s (bands at 88 k-points) to 82 s (bands at 518 k-points) on 16 vCPUs (Intel Xeon), summing to 4.8 min.", "BoltzTraP2, band interpolation and Boltzmann transport, 3 runs (9 atoms, 12 bands): from 3 s (88 irreducible k-points) to 3 s (518 irreducible k-points) on 4 vCPUs (AMD EPYC), summing to 9 s.", "Together these used 78 vCPU-minutes."]}}